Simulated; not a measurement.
{"series": "O K edges: perfect cells of amorphous Ga–Zn oxide (Ga:Zn = 2:1)", "what_changes": "the cell, or the atom", "about": "These values are gathered from the members' own records, and the series may have further members that aren't given here. A pair of members is compared in the methods that have both. The methods disagree on it if two put it in opposite orders, each by more than any stated margin, and it's otherwise too close to tell if one is within that margin. Signs are counted likewise. A percentage is null where the mean size is within the margin. Agreement between methods doesn't show that they're right.", "quantities": [{"quantity": "the edge of an O drawn at random, in eV", "methods_and_checks": ["Plane-wave PAW DFT in VASP 6.6.1, with the potentials In_d, Ga_d_GW, Zn, O and H, at 450 eV, in a periodic amorphous cell of about 72 metal atoms, made self-consistent at the one k-point (¼, ¼, ¼). Each run begins with a rough one in PBEsol, which in a charged cell gives a BRMIX warning, as it starts from neutral atoms. Every run is a single point at a structure that r²SCAN relaxed in our DFT code, in a cell that a learned potential had quenched. The O K edge is the absorption of X-rays by one O's 1s electron, in the dipole approximation, as the mean of three polarisations. The cell is made self-consistent, without spin, with a whole 1s electron or half of one taken from that O and from the cell, in the meta-GGA r²SCAN or LAK. With that density held, the empty levels are found at four special k-points. A line's energy is its level, plus the cost in total energy of the whole hole in the same functional, plus one constant for each method, which puts crystalline ZnO's highest peak at 537.6 eV, the median of seven published spectra, which span 1.1 eV. Lines are Gaussians, 1 eV wide at half height, and there are no vibrations or excitations of a second electron. Everything is for 528 to 548 eV. The edge is where the cross-section first reaches 0.25 Mb, the mean energy is weighted by it, and a peak is a maximum that stands out by 3% of the highest. An initial-state shift is the depth of r²SCAN's 1s level with no hole, less the mean in the perfect cell. The O were drawn at random. In, Ga and Zn count as bonded to O within 2.65, 2.35 and 2.5 Å, and to H within 2.45, 2.2 and 2.25, and H to O within 1.3. At three sites in r²SCAN with a whole hole, a 3×3×3 mesh in place of the four k-points changed the cross-section by 1% on average, and moved the edge and peaks by at most 0.1 eV, though a faint peak can come or go. No larger cell was tried, and no second code has repeated a spectrum. Six measured peaks of crystalline β-Ga₂O₃, In₂O₃ and Mg(OH)₂ were compared with our nearest ones. On the scale that we had fixed beforehand, from the highest peaks of ZnO and MgO, r²SCAN's with a whole hole were 1.0 eV off on average, or 30% of the peaks' spacing, which misses our bar of 15%. That matched different peaks of MgO, so after seeing the spectra we set the scale here on ZnO alone. On it the miss is 0.5 eV (15%) with a whole hole in either functional, which is no fresh test. Half a hole does as well on the oxides, but gives no separate first peak in the hydroxide. The heights weren't checked, and we found no measured spectrum of a film like these or of a defect."], "members": [{"member": "cell 1, O 117 (GaZn3)", "r²SCAN, whole hole": 532.78, "r²SCAN, half a hole": 532.76, "LAK, whole hole": 532.7}, {"member": "cell 1, O 158 (Ga2Zn)", "r²SCAN, whole hole": 532.4, "r²SCAN, half a hole": 532.4, "LAK, whole hole": 532.32}, {"member": "cell 1, O 74 (Ga3)", "r²SCAN, whole hole": 533.33, "r²SCAN, half a hole": 533.57, "LAK, whole hole": 533.29}, {"member": "cell 1, O 87 (Ga2Zn)", "r²SCAN, whole hole": 533.0, "r²SCAN, half a hole": 532.97, "LAK, whole hole": 532.91}, {"member": "cell 1, O 88 (Ga2Zn)", "r²SCAN, whole hole": 532.76, "r²SCAN, half a hole": 532.81, "LAK, whole hole": 532.69}, {"member": "cell 1, O 90 (Ga2Zn)", "r²SCAN, whole hole": 532.35, "r²SCAN, half a hole": 532.41, "LAK, whole hole": 532.35}, {"member": "cell 1, O 91 (Ga2Zn)", "r²SCAN, whole hole": 533.21, "r²SCAN, half a hole": 533.29, "LAK, whole hole": 533.14}, {"member": "cell 1, O 94 (Ga2Zn2)", "r²SCAN, whole hole": 532.84, "r²SCAN, half a hole": 532.83, "LAK, whole hole": 532.77}, {"member": "cell 2, O 111 (Ga3)", "r²SCAN, whole hole": 533.27, "r²SCAN, half a hole": 533.35, "LAK, whole hole": 533.23}, {"member": "cell 2, O 129 (GaZn2)", "r²SCAN, whole hole": 531.85, "r²SCAN, half a hole": 531.75, "LAK, whole hole": 531.69}, {"member": "cell 2, O 138 (GaZn2)", "r²SCAN, whole hole": 532.11, "r²SCAN, half a hole": 532.22, "LAK, whole hole": 532.06}, {"member": "cell 2, O 144 (Ga2Zn)", "r²SCAN, whole hole": 532.65, "r²SCAN, half a hole": 532.73, "LAK, whole hole": 532.62}, {"member": "cell 2, O 161 (Ga2Zn2)", "r²SCAN, whole hole": 532.87, "r²SCAN, half a hole": 532.89, "LAK, whole hole": 532.75}, {"member": "cell 2, O 83 (Ga2Zn)", "r²SCAN, whole hole": 532.49, "r²SCAN, half a hole": 532.56, "LAK, whole hole": 532.41}, {"member": "cell 2, O 91 (GaZn2)", "r²SCAN, whole hole": 532.41, "r²SCAN, half a hole": 532.39, "LAK, whole hole": 532.31}, {"member": "cell 2, O 95 (Ga2Zn)", "r²SCAN, whole hole": 532.54, "r²SCAN, half a hole": 532.71, "LAK, whole hole": 532.53}, {"member": "cell 3, O 101 (Ga3)", "r²SCAN, whole hole": 533.12, "r²SCAN, half a hole": 533.25, "LAK, whole hole": 533.13}, {"member": "cell 3, O 111 (Ga2Zn2)", "r²SCAN, whole hole": 532.46, "r²SCAN, half a hole": 532.43, "LAK, whole hole": 532.35}, {"member": "cell 3, O 115 (Ga3)", "r²SCAN, whole hole": 532.93, "r²SCAN, half a hole": 533.04, "LAK, whole hole": 532.9}, {"member": "cell 3, O 125 (Ga2Zn)", "r²SCAN, whole hole": 532.52, "r²SCAN, half a hole": 532.62, "LAK, whole hole": 532.4}, {"member": "cell 3, O 137 (GaZn2)", "r²SCAN, whole hole": 531.87, "r²SCAN, half a hole": 531.74, "LAK, whole hole": 531.76}, {"member": "cell 3, O 158 (Ga3)", "r²SCAN, whole hole": 532.88, "r²SCAN, half a hole": 532.87, "LAK, whole hole": 532.83}, {"member": "cell 3, O 167 (Ga3)", "r²SCAN, whole hole": 533.34, "r²SCAN, half a hole": 533.47, "LAK, whole hole": 533.28}, {"member": "cell 3, O 76 (Ga2Zn)", "r²SCAN, whole hole": 532.71, "r²SCAN, half a hole": 532.89, "LAK, whole hole": 532.69}, {"member": "cell 4, O 119 (Ga2Zn)", "r²SCAN, whole hole": 532.76, "r²SCAN, half a hole": 532.83, "LAK, whole hole": 532.65}, {"member": "cell 4, O 132 (Ga2Zn)", "r²SCAN, whole hole": 532.31, "r²SCAN, half a hole": 532.28, "LAK, whole hole": 532.27}, {"member": "cell 4, O 160 (Ga2Zn)", "r²SCAN, whole hole": 532.65, "r²SCAN, half a hole": 532.82, "LAK, whole hole": 532.58}, {"member": "cell 4, O 78 (Ga2Zn)", "r²SCAN, whole hole": 532.46, "r²SCAN, half a hole": 532.48, "LAK, whole hole": 532.42}, {"member": "cell 4, O 88 (Ga2Zn)", "r²SCAN, whole hole": 532.52, "r²SCAN, half a hole": 532.52, "LAK, whole hole": 532.42}, {"member": "cell 4, O 92 (GaZn3)", "r²SCAN, whole hole": 532.98, "r²SCAN, half a hole": 533.01, "LAK, whole hole": 532.88}, {"member": "cell 4, O 95 (GaZn3)", "r²SCAN, whole hole": 532.41, "r²SCAN, half a hole": 532.29, "LAK, whole hole": 532.28}, {"member": "cell 4, O 97 (Ga3)", "r²SCAN, whole hole": 532.88, "r²SCAN, half a hole": 533.1, "LAK, whole hole": 532.85}, {"member": "cell 5, O 122 (Ga2Zn)", "r²SCAN, whole hole": 532.64, "r²SCAN, half a hole": 532.7, "LAK, whole hole": 532.53}, {"member": "cell 5, O 130 (Ga2Zn)", "r²SCAN, whole hole": 533.03, "r²SCAN, half a hole": 533.44, "LAK, whole hole": 533.02}, {"member": "cell 5, O 138 (Ga2Zn)", "r²SCAN, whole hole": 532.79, "r²SCAN, half a hole": 532.94, "LAK, whole hole": 532.72}, {"member": "cell 5, O 148 (Ga2Zn)", "r²SCAN, whole hole": 532.96, "r²SCAN, half a hole": 533.07, "LAK, whole hole": 532.92}, {"member": "cell 5, O 75 (Ga2Zn)", "r²SCAN, whole hole": 532.54, "r²SCAN, half a hole": 532.58, "LAK, whole hole": 532.43}, {"member": "cell 5, O 77 (Ga2Zn)", "r²SCAN, whole hole": 532.63, "r²SCAN, half a hole": 532.75, "LAK, whole hole": 532.59}, {"member": "cell 5, O 79 (Ga3)", "r²SCAN, whole hole": 532.66, "r²SCAN, half a hole": 532.72, "LAK, whole hole": 532.62}, {"member": "cell 5, O 82 (Ga2Zn)", "r²SCAN, whole hole": 532.41, "r²SCAN, half a hole": 532.43, "LAK, whole hole": 532.34}, {"member": "cell 6, O 113 (Ga2Zn)", "r²SCAN, whole hole": 532.63, "r²SCAN, half a hole": 532.73, "LAK, whole hole": 532.55}, {"member": "cell 6, O 118 (Ga3)", "r²SCAN, whole hole": 533.18, "r²SCAN, half a hole": 533.27, "LAK, whole hole": 533.08}, {"member": "cell 6, O 119 (Ga3)", "r²SCAN, whole hole": 532.98, "r²SCAN, half a hole": 533.02, "LAK, whole hole": 532.91}, {"member": "cell 6, O 147 (Ga3)", "r²SCAN, whole hole": 532.93, "r²SCAN, half a hole": 532.98, "LAK, whole hole": 532.86}, {"member": "cell 6, O 153 (Ga2Zn2)", "r²SCAN, whole hole": 533.26, "r²SCAN, half a hole": 533.28, "LAK, whole hole": 533.18}, {"member": "cell 6, O 158 (Ga2Zn)", "r²SCAN, whole hole": 532.84, "r²SCAN, half a hole": 532.83, "LAK, whole hole": 532.78}, {"member": "cell 6, O 85 (GaZn3)", "r²SCAN, whole hole": 532.43, "r²SCAN, half a hole": 532.35, "LAK, whole hole": 532.27}, {"member": "cell 6, O 92 (Zn3)", "r²SCAN, whole hole": 531.92, "r²SCAN, half a hole": 531.93, "LAK, whole hole": 531.66}, {"member": "cell 7, O 106 (Ga2Zn)", "r²SCAN, whole hole": 533.21, "r²SCAN, half a hole": 533.43, "LAK, whole hole": 533.13}, {"member": "cell 7, O 129 (Ga3)", "r²SCAN, whole hole": 532.91, "r²SCAN, half a hole": 532.9, "LAK, whole hole": 532.87}, {"member": "cell 7, O 144 (Ga3)", "r²SCAN, whole hole": 532.85, "r²SCAN, half a hole": 532.93, "LAK, whole hole": 532.76}, {"member": "cell 7, O 153 (Ga3)", "r²SCAN, whole hole": 532.78, "r²SCAN, half a hole": 532.81, "LAK, whole hole": 532.7}, {"member": "cell 7, O 158 (GaZn2)", "r²SCAN, whole hole": 531.87, "r²SCAN, half a hole": 531.87, "LAK, whole hole": 531.78}, {"member": "cell 7, O 159 (Ga3)", "r²SCAN, whole hole": 532.77, "r²SCAN, half a hole": 532.79, "LAK, whole hole": 532.7}, {"member": "cell 7, O 89 (Ga3)", "r²SCAN, whole hole": 533.02, "r²SCAN, half a hole": 533.05, "LAK, whole hole": 532.95}, {"member": "cell 7, O 96 (GaZn2)", "r²SCAN, whole hole": 532.25, "r²SCAN, half a hole": 532.27, "LAK, whole hole": 532.13}, {"member": "cell 8, O 104 (Ga3)", "r²SCAN, whole hole": 533.47, "r²SCAN, half a hole": 533.59, "LAK, whole hole": 533.36}, {"member": "cell 8, O 115 (Ga2Zn)", "r²SCAN, whole hole": 532.71, "r²SCAN, half a hole": 532.7, "LAK, whole hole": 532.57}, {"member": "cell 8, O 118 (Ga2Zn)", "r²SCAN, whole hole": 532.44, "r²SCAN, half a hole": 532.64, "LAK, whole hole": 532.33}, {"member": "cell 8, O 149 (GaZn2)", "r²SCAN, whole hole": 531.99, "r²SCAN, half a hole": 531.92, "LAK, whole hole": 531.87}, {"member": "cell 8, O 76 (Ga2Zn)", "r²SCAN, whole hole": 532.64, "r²SCAN, half a hole": 532.8, "LAK, whole hole": 532.62}, {"member": "cell 8, O 79 (Ga2Zn)", "r²SCAN, whole hole": 532.5, "r²SCAN, half a hole": 532.52, "LAK, whole hole": 532.4}, {"member": "cell 8, O 84 (Ga2Zn)", "r²SCAN, whole hole": 532.67, "r²SCAN, half a hole": 532.74, "LAK, whole hole": 532.61}, {"member": "cell 8, O 96 (Ga3)", "r²SCAN, whole hole": 533.15, "r²SCAN, half a hole": 533.18, "LAK, whole hole": 533.09}], "agreement": {"margin": 0.1, "all methods": {"on_each_member's_sign": {"agree": 64, "disagree": 0}, "on_each_pair's_order": {"agree": 1574, "disagree": 6, "too_close_to_tell": 436}}, "r²SCAN, half a hole against r²SCAN, whole hole": {"on_each_member's_sign": {"agree": 64, "disagree": 0}, "on_each_pair's_order": {"agree": 1593, "disagree": 5, "too_close_to_tell": 418}, "mean_difference": 0.0581, "mean_absolute_difference_as_percent_of_the_mean_size": 0.0, "mean_absolute_difference_in_changes_between_members_as_percent_of_their_mean_size": 23.5}, "LAK, whole hole against r²SCAN, whole hole": {"on_each_member's_sign": {"agree": 64, "disagree": 0}, "on_each_pair's_order": {"agree": 1649, "disagree": 0, "too_close_to_tell": 367}, "mean_difference": -0.077, "mean_absolute_difference_as_percent_of_the_mean_size": 0.0, "mean_absolute_difference_in_changes_between_members_as_percent_of_their_mean_size": 11.1}}}, {"quantity": "the mean energy of an O drawn at random, in eV", "methods_and_checks": ["Plane-wave PAW DFT in VASP 6.6.1, with the potentials In_d, Ga_d_GW, Zn, O and H, at 450 eV, in a periodic amorphous cell of about 72 metal atoms, made self-consistent at the one k-point (¼, ¼, ¼). Each run begins with a rough one in PBEsol, which in a charged cell gives a BRMIX warning, as it starts from neutral atoms. Every run is a single point at a structure that r²SCAN relaxed in our DFT code, in a cell that a learned potential had quenched. The O K edge is the absorption of X-rays by one O's 1s electron, in the dipole approximation, as the mean of three polarisations. The cell is made self-consistent, without spin, with a whole 1s electron or half of one taken from that O and from the cell, in the meta-GGA r²SCAN or LAK. With that density held, the empty levels are found at four special k-points. A line's energy is its level, plus the cost in total energy of the whole hole in the same functional, plus one constant for each method, which puts crystalline ZnO's highest peak at 537.6 eV, the median of seven published spectra, which span 1.1 eV. Lines are Gaussians, 1 eV wide at half height, and there are no vibrations or excitations of a second electron. Everything is for 528 to 548 eV. The edge is where the cross-section first reaches 0.25 Mb, the mean energy is weighted by it, and a peak is a maximum that stands out by 3% of the highest. An initial-state shift is the depth of r²SCAN's 1s level with no hole, less the mean in the perfect cell. The O were drawn at random. In, Ga and Zn count as bonded to O within 2.65, 2.35 and 2.5 Å, and to H within 2.45, 2.2 and 2.25, and H to O within 1.3. At three sites in r²SCAN with a whole hole, a 3×3×3 mesh in place of the four k-points changed the cross-section by 1% on average, and moved the edge and peaks by at most 0.1 eV, though a faint peak can come or go. No larger cell was tried, and no second code has repeated a spectrum. Six measured peaks of crystalline β-Ga₂O₃, In₂O₃ and Mg(OH)₂ were compared with our nearest ones. On the scale that we had fixed beforehand, from the highest peaks of ZnO and MgO, r²SCAN's with a whole hole were 1.0 eV off on average, or 30% of the peaks' spacing, which misses our bar of 15%. That matched different peaks of MgO, so after seeing the spectra we set the scale here on ZnO alone. On it the miss is 0.5 eV (15%) with a whole hole in either functional, which is no fresh test. Half a hole does as well on the oxides, but gives no separate first peak in the hydroxide. The heights weren't checked, and we found no measured spectrum of a film like these or of a defect."], "members": [{"member": "cell 1, O 117 (GaZn3)", "r²SCAN, whole hole": 538.45, "r²SCAN, half a hole": 538.92, "LAK, whole hole": 538.39}, {"member": "cell 1, O 158 (Ga2Zn)", "r²SCAN, whole hole": 539.0, "r²SCAN, half a hole": 539.38, "LAK, whole hole": 538.98}, {"member": "cell 1, O 74 (Ga3)", "r²SCAN, whole hole": 538.99, "r²SCAN, half a hole": 539.55, "LAK, whole hole": 538.95}, {"member": "cell 1, O 87 (Ga2Zn)", "r²SCAN, whole hole": 538.6, "r²SCAN, half a hole": 539.09, "LAK, whole hole": 538.54}, {"member": "cell 1, O 88 (Ga2Zn)", "r²SCAN, whole hole": 538.7, "r²SCAN, half a hole": 539.06, "LAK, whole hole": 538.67}, {"member": "cell 1, O 90 (Ga2Zn)", "r²SCAN, whole hole": 538.69, "r²SCAN, half a hole": 539.09, "LAK, whole hole": 538.69}, {"member": "cell 1, O 91 (Ga2Zn)", "r²SCAN, whole hole": 539.0, "r²SCAN, half a hole": 539.51, "LAK, whole hole": 538.95}, {"member": "cell 1, O 94 (Ga2Zn2)", "r²SCAN, whole hole": 538.87, "r²SCAN, half a hole": 539.37, "LAK, whole hole": 538.85}, {"member": "cell 2, O 111 (Ga3)", "r²SCAN, whole hole": 538.99, "r²SCAN, half a hole": 539.6, "LAK, whole hole": 538.97}, {"member": "cell 2, O 129 (GaZn2)", "r²SCAN, whole hole": 538.89, "r²SCAN, half a hole": 539.2, "LAK, whole hole": 538.82}, {"member": "cell 2, O 138 (GaZn2)", "r²SCAN, whole hole": 538.57, "r²SCAN, half a hole": 539.04, "LAK, whole hole": 538.52}, {"member": "cell 2, O 144 (Ga2Zn)", "r²SCAN, whole hole": 539.12, "r²SCAN, half a hole": 539.55, "LAK, whole hole": 539.08}, {"member": "cell 2, O 161 (Ga2Zn2)", "r²SCAN, whole hole": 538.37, "r²SCAN, half a hole": 538.77, "LAK, whole hole": 538.33}, {"member": "cell 2, O 83 (Ga2Zn)", "r²SCAN, whole hole": 538.59, "r²SCAN, half a hole": 539.04, "LAK, whole hole": 538.56}, {"member": "cell 2, O 91 (GaZn2)", "r²SCAN, whole hole": 538.38, "r²SCAN, half a hole": 538.77, "LAK, whole hole": 538.3}, {"member": "cell 2, O 95 (Ga2Zn)", "r²SCAN, whole hole": 538.58, "r²SCAN, half a hole": 539.0, "LAK, whole hole": 538.56}, {"member": "cell 3, O 101 (Ga3)", "r²SCAN, whole hole": 538.58, "r²SCAN, half a hole": 539.09, "LAK, whole hole": 538.58}, {"member": "cell 3, O 111 (Ga2Zn2)", "r²SCAN, whole hole": 539.08, "r²SCAN, half a hole": 539.49, "LAK, whole hole": 539.05}, {"member": "cell 3, O 115 (Ga3)", "r²SCAN, whole hole": 538.83, "r²SCAN, half a hole": 539.34, "LAK, whole hole": 538.83}, {"member": "cell 3, O 125 (Ga2Zn)", "r²SCAN, whole hole": 538.79, "r²SCAN, half a hole": 539.23, "LAK, whole hole": 538.74}, {"member": "cell 3, O 137 (GaZn2)", "r²SCAN, whole hole": 538.58, "r²SCAN, half a hole": 538.95, "LAK, whole hole": 538.56}, {"member": "cell 3, O 158 (Ga3)", "r²SCAN, whole hole": 538.91, "r²SCAN, half a hole": 539.37, "LAK, whole hole": 538.92}, {"member": "cell 3, O 167 (Ga3)", "r²SCAN, whole hole": 538.82, "r²SCAN, half a hole": 539.42, "LAK, whole hole": 538.76}, {"member": "cell 3, O 76 (Ga2Zn)", "r²SCAN, whole hole": 538.78, "r²SCAN, half a hole": 539.22, "LAK, whole hole": 538.76}, {"member": "cell 4, O 119 (Ga2Zn)", "r²SCAN, whole hole": 538.58, "r²SCAN, half a hole": 539.04, "LAK, whole hole": 538.55}, {"member": "cell 4, O 132 (Ga2Zn)", "r²SCAN, whole hole": 538.8, "r²SCAN, half a hole": 539.2, "LAK, whole hole": 538.79}, {"member": "cell 4, O 160 (Ga2Zn)", "r²SCAN, whole hole": 538.67, "r²SCAN, half a hole": 539.16, "LAK, whole hole": 538.59}, {"member": "cell 4, O 78 (Ga2Zn)", "r²SCAN, whole hole": 538.74, "r²SCAN, half a hole": 539.15, "LAK, whole hole": 538.7}, {"member": "cell 4, O 88 (Ga2Zn)", "r²SCAN, whole hole": 538.91, "r²SCAN, half a hole": 539.38, "LAK, whole hole": 538.88}, {"member": "cell 4, O 92 (GaZn3)", "r²SCAN, whole hole": 538.37, "r²SCAN, half a hole": 538.75, "LAK, whole hole": 538.29}, {"member": "cell 4, O 95 (GaZn3)", "r²SCAN, whole hole": 538.78, "r²SCAN, half a hole": 539.13, "LAK, whole hole": 538.73}, {"member": "cell 4, O 97 (Ga3)", "r²SCAN, whole hole": 538.97, "r²SCAN, half a hole": 539.48, "LAK, whole hole": 538.95}, {"member": "cell 5, O 122 (Ga2Zn)", "r²SCAN, whole hole": 538.84, "r²SCAN, half a hole": 539.28, "LAK, whole hole": 538.8}, {"member": "cell 5, O 130 (Ga2Zn)", "r²SCAN, whole hole": 538.73, "r²SCAN, half a hole": 539.25, "LAK, whole hole": 538.66}, {"member": "cell 5, O 138 (Ga2Zn)", "r²SCAN, whole hole": 538.7, "r²SCAN, half a hole": 539.23, "LAK, whole hole": 538.62}, {"member": "cell 5, O 148 (Ga2Zn)", "r²SCAN, whole hole": 538.71, "r²SCAN, half a hole": 539.2, "LAK, whole hole": 538.67}, {"member": "cell 5, O 75 (Ga2Zn)", "r²SCAN, whole hole": 538.86, "r²SCAN, half a hole": 539.2, "LAK, whole hole": 538.85}, {"member": "cell 5, O 77 (Ga2Zn)", "r²SCAN, whole hole": 538.49, "r²SCAN, half a hole": 538.96, "LAK, whole hole": 538.46}, {"member": "cell 5, O 79 (Ga3)", "r²SCAN, whole hole": 538.48, "r²SCAN, half a hole": 538.91, "LAK, whole hole": 538.49}, {"member": "cell 5, O 82 (Ga2Zn)", "r²SCAN, whole hole": 538.69, "r²SCAN, half a hole": 539.14, "LAK, whole hole": 538.67}, {"member": "cell 6, O 113 (Ga2Zn)", "r²SCAN, whole hole": 538.85, "r²SCAN, half a hole": 539.27, "LAK, whole hole": 538.8}, {"member": "cell 6, O 118 (Ga3)", "r²SCAN, whole hole": 538.74, "r²SCAN, half a hole": 539.27, "LAK, whole hole": 538.69}, {"member": "cell 6, O 119 (Ga3)", "r²SCAN, whole hole": 538.71, "r²SCAN, half a hole": 539.21, "LAK, whole hole": 538.66}, {"member": "cell 6, O 147 (Ga3)", "r²SCAN, whole hole": 538.71, "r²SCAN, half a hole": 539.17, "LAK, whole hole": 538.65}, {"member": "cell 6, O 153 (Ga2Zn2)", "r²SCAN, whole hole": 538.72, "r²SCAN, half a hole": 539.17, "LAK, whole hole": 538.68}, {"member": "cell 6, O 158 (Ga2Zn)", "r²SCAN, whole hole": 538.86, "r²SCAN, half a hole": 539.41, "LAK, whole hole": 538.84}, {"member": "cell 6, O 85 (GaZn3)", "r²SCAN, whole hole": 538.95, "r²SCAN, half a hole": 539.35, "LAK, whole hole": 538.91}, {"member": "cell 6, O 92 (Zn3)", "r²SCAN, whole hole": 538.96, "r²SCAN, half a hole": 539.19, "LAK, whole hole": 538.86}, {"member": "cell 7, O 106 (Ga2Zn)", "r²SCAN, whole hole": 538.65, "r²SCAN, half a hole": 539.16, "LAK, whole hole": 538.58}, {"member": "cell 7, O 129 (Ga3)", "r²SCAN, whole hole": 538.73, "r²SCAN, half a hole": 539.22, "LAK, whole hole": 538.7}, {"member": "cell 7, O 144 (Ga3)", "r²SCAN, whole hole": 539.16, "r²SCAN, half a hole": 539.64, "LAK, whole hole": 539.11}, {"member": "cell 7, O 153 (Ga3)", "r²SCAN, whole hole": 538.51, "r²SCAN, half a hole": 538.99, "LAK, whole hole": 538.47}, {"member": "cell 7, O 158 (GaZn2)", "r²SCAN, whole hole": 538.78, "r²SCAN, half a hole": 539.17, "LAK, whole hole": 538.74}, {"member": "cell 7, O 159 (Ga3)", "r²SCAN, whole hole": 539.25, "r²SCAN, half a hole": 539.73, "LAK, whole hole": 539.23}, {"member": "cell 7, O 89 (Ga3)", "r²SCAN, whole hole": 539.08, "r²SCAN, half a hole": 539.54, "LAK, whole hole": 539.04}, {"member": "cell 7, O 96 (GaZn2)", "r²SCAN, whole hole": 538.64, "r²SCAN, half a hole": 539.01, "LAK, whole hole": 538.55}, {"member": "cell 8, O 104 (Ga3)", "r²SCAN, whole hole": 538.87, "r²SCAN, half a hole": 539.45, "LAK, whole hole": 538.82}, {"member": "cell 8, O 115 (Ga2Zn)", "r²SCAN, whole hole": 538.5, "r²SCAN, half a hole": 538.93, "LAK, whole hole": 538.45}, {"member": "cell 8, O 118 (Ga2Zn)", "r²SCAN, whole hole": 538.65, "r²SCAN, half a hole": 539.03, "LAK, whole hole": 538.56}, {"member": "cell 8, O 149 (GaZn2)", "r²SCAN, whole hole": 538.94, "r²SCAN, half a hole": 539.27, "LAK, whole hole": 538.83}, {"member": "cell 8, O 76 (Ga2Zn)", "r²SCAN, whole hole": 538.66, "r²SCAN, half a hole": 539.18, "LAK, whole hole": 538.59}, {"member": "cell 8, O 79 (Ga2Zn)", "r²SCAN, whole hole": 538.82, "r²SCAN, half a hole": 539.27, "LAK, whole hole": 538.76}, {"member": "cell 8, O 84 (Ga2Zn)", "r²SCAN, whole hole": 538.74, "r²SCAN, half a hole": 539.23, "LAK, whole hole": 538.7}, {"member": "cell 8, O 96 (Ga3)", "r²SCAN, whole hole": 539.0, "r²SCAN, half a hole": 539.55, "LAK, whole hole": 538.99}], "agreement": {"margin": 0.1, "all methods": {"on_each_member's_sign": {"agree": 64, "disagree": 0}, "on_each_pair's_order": {"agree": 1228, "disagree": 3, "too_close_to_tell": 785}}, "r²SCAN, half a hole against r²SCAN, whole hole": {"on_each_member's_sign": {"agree": 64, "disagree": 0}, "on_each_pair's_order": {"agree": 1272, "disagree": 3, "too_close_to_tell": 741}, "mean_difference": 0.452, "mean_absolute_difference_as_percent_of_the_mean_size": 0.1, "mean_absolute_difference_in_changes_between_members_as_percent_of_their_mean_size": 35.6}, "LAK, whole hole against r²SCAN, whole hole": {"on_each_member's_sign": {"agree": 64, "disagree": 0}, "on_each_pair's_order": {"agree": 1379, "disagree": 0, "too_close_to_tell": 637}, "mean_difference": -0.042, "mean_absolute_difference_as_percent_of_the_mean_size": 0.0, "mean_absolute_difference_in_changes_between_members_as_percent_of_their_mean_size": 13.2}}}]}